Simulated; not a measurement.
{"step": "MoOI* → MoI* + O*", "face": "hexagonal MoSi₂(10-11)", "about": "Part of a network of reactions for the thermal atomic layer deposition of MoSi2 on itself. The slab was cut from the crystal at rev-vdW-DF2's lattice (a = 4.612, c = 6.600 Å), and is 6.8 Å thick, with its lowest 45% of atoms held and Si outermost. In rev-vdW-DF2 it had the lowest surface energy, by only 0.7%, of 24 endings of 6 low-index faces that aren't polar, each in its smallest cell, at chemical potentials midway between those of the film's equilibria with its two neighbouring solids. In rev-vdW-DF2's tests of this slab with Cl, CO and an adatom, a finer k-mesh than the energies' moved an energy of adsorption by up to 0.02 eV (1.5%), a wider cell (where the site was the same) by 0.02 eV (1.3%), and more held layers by 0.03 eV (2.0%), where the percentages are of those energies' mean size. The solid MoSi2 of a cycle's reactions is the usual form, against which this one's static energy is +0.028 eV an atom in rev-vdW-DF2. The film is taken to be this form of the crystal, though it may grow in another, or be amorphous.", "method": "Plane-wave PAW DFT in our DFT code. rev-vdW-DF2 made the structures and vibrations, from starts that learned potentials proposed, and r²SCAN+rVV10, optB88-vdW and RPBE are single points on those structures. optB88-vdW is close kin to rev-vdW-DF2, so their agreement shows little, and RPBE has no dispersion, so it binds large fragments too weakly. A star marks what is adsorbed. Each fragment is alone in its cell on a clean face, where a film that grows is crowded and rough. Energies are electronic, with no zero-point energy unless they say so. The slab is Mo18Si42, with its lowest 27 atoms held, in a cell of 1.07 nm² by 22.5 Å, with a dipole correction. Its k-mesh is 2×2 shifted for structures and 3×3 for energies, which are extrapolated from a Gaussian smearing of 0.2 eV. Each energy had a search for lower electronic states. rev-vdW-DF2's also tested for a magnet, and the other methods have spin only where it found one. Wavenumbers are with the slab held still, so by the reduced mass the stretch of a bond to one of its atoms is too low, by up to about half where that atom is much the lighter. Reactants and products are each at their lowest found, and apart, from runs that aren't among those timed here. Atoms count as bonded within 1.22 times the sum of their covalent radii plus 0.1 Å, and hollows of different stacking aren't told apart.", "search": "The learned potential PET-MAD began 18 scans and 40 guesses with the bonds half made, and refined the lowest, which it also tried at 24 other places. Another learned potential climbed from 32 copies of the lowest tops. DFT tried 3 of the lowest paths, and a lower one may exist. Moves between sites and conformers are taken to be faster than the step. One calculator jumped between all these structures, which is the likely cause of any warning on its trajectory's energy.", "known_errors": ["Against 15 barriers of small molecules on Ru, Rh, Ir and NiAl, derived from measurements (three are those of functionals that match molecular beams, one of them RPBE), the mean absolute error was 0.41 eV (46% of the mean size) in rev-vdW-DF2, 0.50 (55%) in r²SCAN+rVV10, 0.35 (39%) in optB88-vdW and 0.16 (18%) in RPBE. On average rev-vdW-DF2 put the 7 from the gas 0.56 eV (77%) too low, the 5 splittings on the surface 0.29 eV (31%) too low and the 3 recombinations 0.28 eV (22%) too high. In rev-vdW-DF2, 29 differences between them of over 0.2 eV (0.87 on average) were 58% off, and 86% had the right sign. So rev-vdW-DF2 missed our pass mark (0.2 eV and 25%, with differences under 50% off and 85% right in sign). RPBE met it. Trends between faces are barely tested. No measured case had a halogen, a precursor or a large ligand, or was on Mo or a silicide.", "In all 26 whole reactions that were checked against tabulated enthalpies (of metal halides, carbonyls and RuO₄), all four methods put the way from the gaseous precursor to the film too far uphill, by a mean 1.6 to 1.9 eV a molecule (47% to 57% of the mean size). Their spread doesn't show this error, and how it's shared among the steps is unknown.", "A random 162 steps were searched again on PET-MAD alone, about three times as hard and from another seed. In rev-vdW-DF2 its top was over 0.1 eV lower (about 14% of a typical barrier) in 24, and that much higher in 11. Only 10 of the lower ones were converged saddles that lead to the products, and those were at most 0.5 eV lower.", "As a test of the program alone, VASP made r²SCAN+rVV10 single points on the same structures for 1099 steps of smaller fragments without spin. Its barriers differed from our DFT code's by a mean 0.004 eV (0.6% of their mean size), and by at most 0.03."], "outcome": "The top is a saddle that was converged on DFT's forces, with a negative curvature along its mode. DFT relaxations from its two sides gave the structures before and after it. Those could stop at 0.05 eV/Å, so either may be a shelf and no true minimum.", "top_above_the_reactants_eV": {"rev-vdW-DF2": 0.49, "r²SCAN+rVV10": 0.39, "optB88-vdW": 0.5, "RPBE": 0.22, "range": "0.28 eV, 70% of their mean size (0.11 eV without RPBE)"}, "reaction_energy_eV": {"rev-vdW-DF2": 0.12, "r²SCAN+rVV10": -0.1, "optB88-vdW": 0.17, "RPBE": -0.29, "range": "0.46 eV, 271% of their mean size (0.27 eV without RPBE)", "signs": "differ"}, "rates": {"about": "By transition-state theory, at kT/h over the highest in free energy of the top and the two sides, with no tunnelling, diffusion or count of equivalent paths. Where two fragments meet, a constant is per site, and is to be multiplied by both coverages. The adsorbate's atoms vibrate harmonically on a rigid slab, with imaginary modes and those under 50 cm⁻¹ raised to that, which understates the entropy of what is loosely bound.", "°C": [200, 300, 400], "forward": {"rev-vdW-DF2_zero_point_change_to_the_top_eV": -0.02, "rev-vdW-DF2_prefactor_over_the_top_at_300_°C_per_s": "5.2e+12", "log10_rate_constant_per_s": {"rev-vdW-DF2": [7.6, 8.5, 9.2], "r²SCAN+rVV10": [8.8, 9.5, 10.0], "optB88-vdW": [7.6, 8.5, 9.2], "RPBE": [10.5, 10.9, 11.2], "range": [2.9, 2.4, 2.0], "range_without_RPBE": [1.2, 1.0, 0.8]}}, "backward": {"rev-vdW-DF2_zero_point_change_to_the_top_eV": -0.02, "rev-vdW-DF2_prefactor_over_the_top_at_300_°C_per_s": "5.6e+12", "log10_rate_constant_per_s": {"rev-vdW-DF2": [9.0, 9.7, 10.2], "r²SCAN+rVV10": [7.8, 8.7, 9.3], "optB88-vdW": [9.5, 10.1, 10.5], "RPBE": [7.5, 8.4, 9.1], "range": [2.0, 1.7, 1.4], "range_without_RPBE": [1.7, 1.4, 1.2]}}}, "in_rev-vdW-DF2": {"apart": {"MoOI*": "Mo to 2 Mo and 3 Si; I to 1 Si; O to 1 Mo and 1 Si", "MoI*": "Mo to 2 Mo and 3 Si", "O*": "O to 2 Si"}, "along_the_path": {"before": {"eV_against_the_top_on_the_structures_mesh": -0.32, "parting_Mo1–O3_Å": 2.17, "bonded": "Mo to 2 Mo and 3 Si; O to 1 Mo and 1 Si"}, "top": {"eV_against_the_top_on_the_structures_mesh": 0.0, "parting_Mo1–O3_Å": 2.74, "bonded": "Mo to 2 Mo and 3 Si; O to 1 Mo and 2 Si"}, "after": {"eV_against_the_top_on_the_structures_mesh": -0.11, "parting_Mo1–O3_Å": 3.14, "bonded": "Mo to 2 Mo and 3 Si; O to 1 Mo and 2 Si"}}, "at_the_top": {"bonds_to_the_slab_Å": {"Mo1–Si(s)": [2.31, 2.38, 2.41], "Mo1–Mo(s)": [2.69, 3.38], "O3–Si(s)": [1.72, 2.2], "O3–Mo(s)": [2.17]}, "own_bonds_Å": {"Mo1–I2": 2.63}, "bader_charge_e": -1.46, "bader_charges_e": {"Mo1": 0.33, "I2": -0.38, "O3": -1.41}, "work_function_eV": {"clean": 5.07, "with_it": 5.23}, "d_band_centre_of_the_bonded_atoms_when_clean_eV": -0.2, "largest_move_of_a_slab_atom_Å": 0.46, "wavenumbers_cm-1": "134i 19 33 112 177 223 289 397 522", "structure_Å": "Mo1 0.00 0.00 0.79; I2 0.29 0.42 3.37; O3 2.72 0.27 0.55; Mo(s) -1.12 -0.89 -2.27; Mo(s) 1.71 -0.46 -1.23; Si(s) -0.14 1.37 -1.19; Si(s) -2.27 0.09 0.07; Si(s) -0.48 -2.14 0.07; Si(s) 4.13 -1.01 -0.57; Si(s) 2.95 1.92 0.16"}}, "run_times": ["a search for a fragment's poses with the learned potential PET-MAD (63 atoms): 305 s on 16 vCPUs (AMD EPYC).", "a search for a step's saddles with the learned potential PET-MAD (63 atoms): 513 s on 16 vCPUs (AMD EPYC).", "rev-vdW-DF2 search for a saddle and its ends in our DFT code, with the learned potential PET-MAD choosing the steps, 2 runs (63 atoms): 198 to 351 s each on 16 vCPUs (AMD EPYC).", "rev-vdW-DF2 relaxation of a slab in our DFT code (60 atoms): 35 s on 16 vCPUs (Intel Xeon).", "rev-vdW-DF2 single point on a slab in our DFT code, with a search for lower electronic states, 3 runs (60 to 63 atoms): 17 to 202 s each on 16 vCPUs (AMD EPYC).", "r²SCAN+rVV10 single point on a slab in our DFT code, with a search for lower electronic states, 2 runs (60 to 63 atoms): 61 to 113 s each on 16 vCPUs (AMD EPYC, Intel Xeon).", "optB88-vdW single point on a slab in our DFT code, with a search for lower electronic states, 2 runs (60 to 63 atoms): 52 to 101 s each on 16 vCPUs (AMD EPYC, Intel Xeon).", "RPBE single point on a slab in our DFT code, with a search for lower electronic states, 2 runs (60 to 63 atoms): 15 to 34 s each on 16 vCPUs (AMD EPYC, Intel Xeon).", "searches for saddles and their ends with a learned potential, and not DFT (63 atoms): 17 s on one shared H100.", "rev-vdW-DF2 force constants of an adsorbate by finite differences in our DFT code (63 atoms): 255 s on 16 vCPUs (AMD EPYC)."]}